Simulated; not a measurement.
{"formula": "Ni3Pd3Pt", "space_group": "R-3", "property": "magnetic ground state among collinear orders", "method": {"name": "r²SCAN", "program": "dft", "known_error": "On metals of V to Ni other than oxides and halides in our tests, it told rightly whether a magnet has a net moment or is an antiferromagnet in 82 of 96, made strong magnets' net moments 14% too large on average, and gave moments to 13 of 22 that have no magnetic order. Its competing phases and elements may have used any of our builds. Put on one zero, their energies agreed within 0.13 meV per atom in nine of ten, but about one magnetic run in fifty ended in another state."}, "notes": ["The moments are spins alone, and a site's is that within a sphere whose radius is about 0.4 of its atom's shortest bond.", "The values with spin–orbit coupling rest on a further run, with no atom moved and the spins started along c. All the others leave it out.", "Moments that are too large can reverse the polarisation's sign, as they do in iron.", "In our tests r²SCAN made most magnetic metals' net moments too large, a few by over half. A weak moment can be several times too large, and even a large one may not be real."], "caution": "Some of these results are doubtful; see the notes after them.", "values": {"magnetic_order": "ferromagnetic", "kind_of_order_is_decided_in_this_method": true, "net_moment_μB_per_formula_unit": 3.96, "magnetisation_T": 0.5, "site_moments_μB": {"Ni": 1.03, "Pd": 0.27, "Pt": 0.37}, "spin_polarisation_at_fermi_level_percent": -72, "with_spin_orbit": {"sizes_of_spin_moments_μB": {"Ni": 1.0, "Pd": 0.25, "Pt": 0.36}, "net_spin_moment_μB_per_formula_unit": 3.84}, "without_it_on_the_same_k_points": {"sizes_of_spin_moments_μB": {"Ni": 1.02, "Pd": 0.26, "Pt": 0.36}, "net_spin_moment_μB_per_formula_unit": 3.9}, "list_of_orders": [{"order": "parallel spins", "energy_meV_per_magnetic_atom": 0}, {"order": "spins opposed in none of the Ni–Ni pairs at 2.55 Å, none at 2.58 Å, 1/3 of the Ni–Pt pairs at 2.70 Å and 1/3 of the Ni–Ni pairs at 2.73 Å (0.2 μB on Pt)", "energy_meV_per_magnetic_atom": 41}, {"order": "spins opposed in none of the Ni–Ni pairs at 2.55 Å, none at 2.58 Å and all at 2.73 Å (no moment on Pt)", "energy_meV_per_magnetic_atom": 60}]}, "structure": {"cell": {"a": 7.033, "c": 13.064}, "sites": [["Ni", "18f", 0.0494, 0.23, 0.4191], ["Pd", "18f", 0.0361, 0.2399, 0.915], ["Pt", "6c", 0, 0, 0.2602]], "relaxed_in": "r²SCAN", "starting_structure": "a calculated one from the Alexandria database"}, "ground_state": {"method": "r²SCAN", "program": "dft", "energy_above_hull_meV_per_atom": 36}, "notes_on_the_results": {"notes": ["By their coarse meshes of k-points, the list's energies can be several meV off.", "The polarisation is averaged over about 0.1 eV, and is negative since it favours the minority spin.", "This is the lowest state found from 13 collinear starts. The list's distances and energies, per Ni, are from rougher runs with fewer k-points, on the structure relaxed from parallel spins. With the two compared states relaxed and with the full k-points, the best other state lies 38 meV per Ni higher. The list leaves out further states, from +71 up."]}}